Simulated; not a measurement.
{"formula": "Ag2CdSiSe2S2", "space_group": "C2", "property": "point defect", "of": {"defect": "In on Cd's site"}, "method": {"name": "DD-RSH-CAM supercell at one k-point, with the atoms held where r²SCAN left them after a search in PBEsol, and corrected for its size", "program": "VASP 6.6.1, with our DFT code for the band gap and the permittivities, and pydefect 0.10.1 for the correction", "known_error": "Seventeen donors' levels were 0.19 eV from measured ones on average, but the six deeper than 0.1 eV were 0.4 off and the worst 1.7."}, "notes": ["Charges from +1 to −1 were calculated, in a supercell of 48 atoms whose images lie 10.8 Å apart. There, at one mean-value k-point, away from Γ, VASP relaxed eleven defect structures with PBEsol, and then, with r²SCAN, the best at each charge that the defect held. A relaxation stops, often at its first step in the second functional, once it is predicted to gain under 4 meV more in the first or 8 meV in the second, and that gain is counted. One that runs out of steps may have up to 50 meV left. The size correction (after Kumagai and Oba) uses a static permittivity of 8.7 to 10.2 by axis.", "VASP then ran DD-RSH-CAM on four of the defect's structures and on the perfect cell, with the atoms held. Those are the states that were stable in r²SCAN or might become so, and the hybrid hasn't tested any other charge. The valence-band top is the perfect cell's highest level, moved by r²SCAN's step from its k-point to the true top, and the gap of 2.2 eV is DD-RSH-CAM's by our DFT code. DD-RSH-CAM's share of exact exchange falls from 100% at short range to 15% at long range, which is the inverse of the crystal's electronic permittivity, and is half way between at 0.4 Å.", "Only the nearest neighbours are listed, so longer bonds may be left out.", "The remaining notes are on the crystal's structure and ground state.", "r²SCAN puts Cu's and Ag's filled d levels too high, so such a compound's gap is typically 0.6 to 1.1 eV too narrow, and can close."], "caution": "Some of these results are doubtful; see the notes after them.", "structure": {"cell": {"a": 13.061, "b": 5.675, "c": 5.685, "beta": 115.06}, "sites": [["Ag", "4c", 0.2498, 0, 0.2875], ["Cd", "2a", 0, 0.5184, 0], ["Si", "2b", 0, 0.0255, 0.5], ["Se", "4c", 0.1207, 0.7959, 0.8344], ["S", "4c", 0.1065, 0.2337, 0.3819]], "relaxed_in": "r²SCAN", "starting_structure": "a calculated one from the Open Quantum Materials Database"}, "values": {"host_band_gap_eV": 2.15, "stable_charges": null, "transition_levels": [{"charges": "+1/-1", "above_valence_band_eV": null, "below_conduction_band_eV": null}]}, "ground_state": {"method": "r²SCAN", "program": "our DFT code", "energy_above_hull_meV_per_atom": 33, "magnetic_order": "none"}, "notes_on_the_results": {"notes": ["As the Fermi level rises through the gap, the defect's charge seems to go from +1 to −1. (+1/−1) isn't settled: at a charge of 0, the study in r²SCAN, with self-interaction taken out, traps its electron, and the hybrid binds it less than that study does, and by under 0.6 eV if at all, on a structure from that study. Whatever that state's energy, the charges +1 and −1 cross 1.88 eV above the valence-band top and 0.28 eV below the conduction-band bottom, so the donor level is at least that deep. The charge of −1 may not be stable at all, since the state at a charge of 0 may lie lower.", "Counting from the valence-band top, the study from r²SCAN's energies, in HSE06's gap of 1.7 eV, has (+1/0) at 1.41 eV; (0/−1) at 1.57 eV. That puts (+1/0) 0.31 eV and (0/−1) 0.15 eV below HSE06's conduction-band bottom. That study's energy at a charge of 0 isn't plain r²SCAN's, whose self-interaction tends to spread a carrier. The trapped electron's energy is taken from its orbital, as calculated in the same structure without that carrier. Not all of that study's levels are settled.", "At a charge of +1, it has 2 S at 2.53 Å and 2 Se at 2.61 Å, where Cd had 2 S at 2.59 Å and 2 Se at 2.67 Å. At a charge of −1, it has 2 S at 2.81 to 3.00 Å, 2 Se at 2.99 to 3.07 Å and 2 Ag at 3.05 to 3.31 Å, where Cd had 2 S at 2.59 Å and 2 Se at 2.67 Å, and lies 0.8 Å off the site, and one Se atom has moved 0.8 Å away from the defect's site.", "With self-interaction taken out, the study in r²SCAN traps an electron 0.31 eV from the conduction-band bottom, at a charge of 0. Methods can differ by half an eV or more on such a carrier, even on one structure.", "These further numbers aren't settled. A state at a charge of 0 isn't counted, since a carrier is bound less than in r²SCAN with its self-interaction taken out. If it is counted, then by DD-RSH-CAM's own states, at +1, 0 and −1, the metastable (+1/0) lies 0.20 eV below the conduction-band bottom."]}, "run_times": {"this_property": ["Our DFT code, r²SCAN DFPT permittivity and Born charges with their ground state (8 atoms, 128 k-points, further k-points of its own for the field's response): 66 s on 16 vCPUs (AMD EPYC).", "Our DFT code, RPA@r²SCAN dielectric matrix at one q-point with its ground state (8 atoms, 4 k-points, 796 empty bands, 150 eV screening cutoff): 19 s on 16 vCPUs (AMD EPYC).", "Our DFT code, DD-RSH-CAM single point (8 atoms, 75 k-points): 98 s on 16 vCPUs (AMD EPYC).", "Our DFT code, DD-RSH-CAM's screened stand-in single point with band energies (8 atoms, 75 k-points, bands at 2 k-points): 2.8 min on 16 vCPUs (AMD EPYC).", "Our DFT code, r²SCAN single point (8 atoms, 48 k-points): 9 s on 4 vCPUs (Intel Xeon 6975P-C).", "Our DFT code, HSE06 single point with band energies (8 atoms, 75 k-points, bands at 2 k-points): 75 s on 16 vCPUs (AMD EPYC).", "Our DFT code, r²SCAN single point with band energies (8 atoms, 5×5×5 k-mesh, bands at 4 k-points): 21 s on 4 vCPUs (AMD EPYC).", "Our DFT code, r²SCAN DFPT Γ-point phonons, permittivity and Born charges with their ground state (8 atoms, 128 k-points, further k-points of its own for the field's response): 4.7 min on 16 vCPUs (Intel Xeon).", "pydefect, finite-size charge corrections, 20 runs: 2 to 4 s each on 4 vCPUs (AMD EPYC), summing to 53 s.", "Its runs, timed or not, include those on the perfect crystal, and the semilocal search for the defect's structures."]}}